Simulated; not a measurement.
{"formula": "Ca2CdNpO6", "space_group": "R3", "property": "Mössbauer parameters", "of": {"nucleus": "237Np"}, "method": {"name": "r²SCAN", "program": "dft", "known_error": "In our tests its isomer shifts missed 6 measured ones by 6 mm/s on average, of a range of 92."}, "notes": ["The parameters are for atoms at rest. They are calculated with harder PAW data than usual. Velocities are for the γ ray of 59.54 keV. They are calculated without the U, on the structure and in the magnetic order that r²SCAN+U gave. The coupling is eQVzz, for the ground level's tabulated quadrupole moment Q of +3886 mb (Stone, IAEA, INDC(NDS)-0833, 2021).", "The isomer shift is against NpAl₂, from the density at the nucleus by a straight line that is fitted to the measured shifts of 6 sites. So few sites, of which only one is in a metal, make the known error itself unsure. The one of Np(VI) was missed by 16 mm/s when it was left out of the fit. We haven't compared this nucleus's calculated couplings with measured ones.", "Spin–orbit coupling is left out, which can move the gradients at and beside Np. In our tests it moved some heavy elements' by next to nothing, and Bi's in Bi₂Se₃ by over half.", "The gradients are those of the magnetic state, whose order, uneven filling of the orbitals or slight distortion can give a site a gradient or an asymmetry that the structure's symmetry forbids.", "The line was fitted to shifts from −57 to +35 mm/s, so one outside that range may be further off.", "The remaining notes are on the crystal's structure and ground state.", "The ground state's moments on neptunium are the spins alone, without the orbital moments that spin–orbit coupling brings. The real moments on neptunium, and their order, may be quite different, or they may vanish.", "With spin–orbit coupling a gap in r²SCAN+U is usually too narrow, so it needn't be nearer the real one than the gap without.", "r²SCAN+U can choose the wrong magnetic order, or give one to a crystal that really has none."], "caution": "The crystal's structure or ground state is in some doubt; see the notes after the results.", "structure": {"cell": {"a": 5.775, "c": 14.811}, "sites": [["Ca", "3a", 0, 0, 0], ["Ca", "3a", 0, 0, 0.4922], ["Cd", "3a", 0, 0, 0.2174], ["Np", "3a", 0, 0, 0.7087], ["O", "9b", 0.001, 0.3863, 0.4456], ["O", "9b", 0.0679, 0.6925, 0.2874]], "relaxed_in": "r²SCAN+U (U = 1 eV on Np)", "starting_structure": "a calculated one from the Alexandria database"}, "values": {"sites": {"Np": {"isomer_shift_mm_per_s": -62, "quadrupole_coupling_mm_per_s": null}}}, "ground_state": {"method": "r²SCAN+U", "program": "dft", "energy_above_hull_meV_per_atom": 31, "magnetic_order": "antiferromagnetic", "kind_of_order_is_decided_in_this_method": false}, "notes_on_the_results": {"notes": ["At Np the calculation gives a quadrupole coupling eQVzz of +15.37 mm/s, from Vzz = +7.85 along c and η = 0, with Vzz in 10²¹ V/m².", "No quadrupole coupling is given as a value, since the f shell may be partly filled, and this calculation can't be relied on for which of its orbitals are filled.", "No hyperfine field is given, since at Np it usually comes mostly from the 5f electrons' orbital moment, which needs spin–orbit coupling.", "The remaining notes are on the crystal's structure and ground state.", "The magnetic order is undecided, since the lowest states are too close to rank with confidence.", "The gap depends on the order: in r²SCAN+U and on the same k-points, another state, with a net moment of 1.0 μB per formula unit, has a gap that is 0.22 eV narrower.", "The electrons with a U may settle in several states, and this is the lowest that a search found in this cell."]}, "run_times": {"this_property": ["r²SCAN single point (20 atoms, 32 k-points, spin-polarised): 49 s on 4 vCPUs (Intel Xeon).", "r²SCAN single point (20 atoms, 196 k-points, spin-polarised): 58 s on 16 vCPUs (Intel Xeon).", "r²SCAN single point with electric field gradients (20 atoms, 196 k-points, spin-polarised, 800 eV cutoff): 2.6 min on 16 vCPUs (Intel Xeon).", "Together these used 61 vCPU-minutes."]}}